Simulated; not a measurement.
{"formula": "Zr2CrSi2", "space_group": "P4/mbm", "property": "magnetic ordering temperature, exchange couplings and magnons", "method": {"name": "r²SCAN linear response, with a classical Monte Carlo", "program": "The DFT code and UppASD 6.0.2"}, "notes": ["The spins are turned slightly, with all the electrons free to relax, and the energy is mapped on E = −Σ J e·e over pairs of unit vectors, so a positive J favours parallel spins.", "The model leaves out anisotropy, which can hold a collinear order against a small gain.", "The Curie–Weiss temperature is much rougher than an ordering temperature, and can have the wrong sign where couplings compete.", "A coupling's neighbours are the number of such pairs that an atom of its first site has, on average.", "The remaining notes are on the crystal's structure and ground state.", "r²SCAN puts the magnetic metals Cr, Fe and Co too low in energy beside many of their compounds, so one that has been made can seem unstable, most of all where that element is among its competing phases.", "r²SCAN can give a metal moments that are too large, or that the real one lacks, and can choose the wrong order."], "caution": "Some of these results are doubtful; see the notes after them.", "structure": {"cell": {"a": 6.568, "c": 3.971}, "sites": [["Zr", "4g", 0.1732, 0.6732, 0], ["Cr", "2b", 0, 0, 0.5], ["Si", "4h", 0.3694, 0.8694, 0.5]], "relaxed_in": "r²SCAN", "starting_structure": "a calculated one from the Alexandria database"}, "values": {"neel_temperature_K": null, "mean_field_temperature_K": null, "curie_weiss_temperature_K": -18, "model_keeps_the_order": false, "magnon_bandwidth_meV": null, "mean_spins_with_what_they_induce_μB": {"Cr": 2.63}, "chief_couplings": [{"pair": "Cr–Cr", "distance_Å": 3.97, "neighbours": 2, "spins": "parallel", "J_meV": 27.7}, {"pair": "Cr–Cr", "distance_Å": 4.64, "neighbours": 4, "spins": "half opposed", "J_meV": -26.9}, {"pair": "Cr–Cr", "distance_Å": 6.11, "neighbours": 4, "spins": "opposed", "J_meV": 13.6}, {"pair": "Cr–Cr", "distance_Å": 6.11, "neighbours": 4, "spins": "parallel", "J_meV": 7.3}, {"pair": "Cr–Cr", "distance_Å": 6.57, "neighbours": 2, "spins": "opposed", "J_meV": -20.0}, {"pair": "Cr–Cr", "distance_Å": 6.57, "neighbours": 2, "spins": "opposed", "J_meV": -14.0}, {"pair": "Cr–Cr", "distance_Å": 7.68, "neighbours": 8, "spins": "opposed", "J_meV": 3.4}, {"pair": "Cr–Cr", "distance_Å": 9.2, "neighbours": 4, "spins": "opposed", "J_meV": 1.7}, {"pair": "Cr–Cr", "distance_Å": 9.2, "neighbours": 4, "spins": "parallel", "J_meV": -1.5}, {"pair": "Cr–Cr", "distance_Å": 9.29, "neighbours": 2, "spins": "parallel", "J_meV": -4.9}, {"pair": "Cr–Cr", "distance_Å": 9.29, "neighbours": 2, "spins": "parallel", "J_meV": -1.4}]}, "ground_state": {"method": "r²SCAN", "program": "dft", "energy_above_hull_meV_per_atom": 95, "magnetic_order": "antiferromagnetic"}, "notes_on_the_results": {"notes": ["With all its spins parallel, the crystal lies 13 meV per spin above this order in r²SCAN, which is far less than in the model. So its spins don't follow the model, and none of these values can be relied on.", "In this calculation it is a metal. The moment on Zr (0.20 μB) counts as induced, and not as a spin. Induced moments are by Hirshfeld's partitioning.", "All of one atom's couplings add up to: Cr +71.1 meV. In such a sum each counts as positive where it favours this order. The model fades them out between 12 and 24 Å, and each sum is of the faded ones, though the chief couplings are given whole. Pairs that the crystal's symmetry relates have different couplings in this order, which no Heisenberg model on a rigid lattice would give. The couplings are therefore averaged, and then add up to: Cr +108 meV. In the model, parallel spins lie 56 meV per spin above this order, with the structure held.", "In the model this order is stable against every small turn, so no spiral, canting or other order lies lower. That is for the averaged couplings. With those that were calculated, a small turn lowers this order's energy markedly, so a canted state or another order may lie lower.", "In a classical Monte Carlo (UppASD) it orders at 262 K, against 417 K in mean field. Couplings that oppose this order cancel 59% of those that favour it. The Monte Carlo's figure is sensitive to errors in that share.", "Magnons, by UppASD's linear spin-wave theory without anisotropy: their band is 201 meV wide, and the lowest branch's long waves travel at up to 25 km/s. Another branch, with little or no gap, reaches 36 km/s, by the same theory in our own scripts. The second is taken as the magnons' speed. The higher magnons would be broadened by the electrons' spin flips.", "Since the couplings that were calculated leave this order far from stable, neither its ordering temperatures nor its magnons count as values.", "The response is on a k-mesh of 256 points, with a smearing of 0.1 eV.", "A metal's distant couplings converge slowly. In our test on 142 metals of up to 16 atoms, by the force theorem, a k-mesh 1.5 times as fine, with the couplings faded out by 36 Å, changed the mean-field temperature by a median 1%. It changed those stiffnesses and magnon speeds that we would give as values by a median 3%, and one in ten by over 14%, and it reversed the order's stability against small turns in 9 of the metals.", "The remaining notes are on the crystal's structure and ground state.", "In its magnetic order, a distortion strains the crystal by up to 0.3%, which is averaged out in the structure that is given."]}, "run_times": {"this_property": ["r²SCAN single point (20 atoms, 40 k-points, spin-polarised, light settings): 29 s on 4 vCPUs (Intel Xeon).", "r²SCAN single point with exchange couplings (20 atoms, 256 k-points, spin-polarised): 19 min on 16 vCPUs (Intel Xeon).", "UppASD, classical Heisenberg Monte Carlo temperature scan with the model's ground state and spin waves (4 spins and 1,352 couplings per cell, supercells of some thousands of spins): 5.3 min on 2 vCPUs (AMD EPYC).", "Together these used 5.2 vCPU-hours."]}}